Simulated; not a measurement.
{"formula": "LaYCrN4", "space_group": "P2_1/m", "property": "refractive index and optical absorption", "method": {"name": "r²SCAN by independent particles, moved to HSE06's gap, without excitons, local fields, phonons or spin–orbit coupling", "program": "dft", "known_error": "In our tests on 54 crystals with direct gaps over 1.2 eV, it missed the refractive index measured below the gap by 3% on average, while Abbe numbers were about a quarter too high, and absorption near the edge was often only half the measured."}, "notes": ["r²SCAN misplaces the f levels of La, so the transitions from or to them are unreliable.", "The onsets share the error of HSE06's gap. In our tests on eight compounds of Cr, Fe, Co or Ni without moments, HSE06's gap was always wider than the measured one, by 0.5 to 2.3 eV, about as much as it lay above plain r²SCAN's.", "Coordinates of k are in the reciprocal axes of the conventional cell.", "The remaining notes are on the crystal's structure and ground state.", "The gap in r²SCAN is typically 20 to 30% too narrow, by our tests."], "values": {"refractive_index_at_long_wavelengths": 2.69, "electronic_permittivity": 7.23, "refractive_index_at_589_nm": 2.91, "refractive_index_at_589_nm_by_polarisation": {"along b": 2.82, "nearly perpendicular to the bc plane": 2.93, "at 7° from c": 2.98}, "birefringence_at_long_wavelengths": 0.125, "birefringence_at_589_nm": 0.166, "abbe_number": null, "onset_of_direct_absorption_at_1_per_μm_eV": 2.83, "onset_above_band_gap_eV": 0.43, "onset_of_direct_absorption_at_10_per_μm_eV": 3.1, "direct_absorption_at_589_nm_per_μm": 0, "efficiency_of_an_ideal_solar_cell_0.5_μm_thick_by_direct_absorption_percent": 7.2}, "structure": {"cell": {"a": 5.566, "b": 5.528, "c": 6.913, "beta": 108.19}, "sites": [["La", "2e", 0.218, 0.25, 0.4316], ["Y", "2e", 0.2937, 0.25, 0.9618], ["Cr", "2e", 0.7397, 0.25, 0.8119], ["N", "2e", 0.9143, 0.25, 0.0602], ["N", "2e", 0.9383, 0.25, 0.6618], ["N", "4f", 0.4651, 0.5067, 0.2418]], "relaxed_in": "r²SCAN", "starting_structure": "a calculated one from the Alexandria database"}, "ground_state": {"method": "r²SCAN", "program": "dft", "energy_above_hull_meV_per_atom": 44, "magnetic_order": "none"}, "notes_on_the_results": {"notes": ["Every transition is moved up by 0.70 eV, which makes the least direct gap 2.45 eV, as in HSE06. The band gap in HSE06 is 2.41 eV, and without phonons nothing is absorbed between the two.", "The transition across r²SCAN's least direct gap, at a point near k = (0.31, 0, 0.01), is weak: its Kane energy 2|p|²/m is 0.01 eV, as a mean over polarisations. The first transition at that point whose mean Kane energy is 1 eV or more lies 1.47 eV higher.", "Direct absorption that is under 1 per μm, but can still matter in a thick piece, begins at the least direct gap of 2.45 eV.", "Some polarisation reaches 1 per μm at 2.78 eV, and at 2.95 eV all of them do, a spread of 0.18 eV. The first polarisation lies at 16° from c and the last at 33° from a, 89° apart.", "Up to 9 eV, the mean ε₂, smoothed, has peaks of 7.4 at 4.0 eV, 8.8 at 4.9 eV and 8.9 at 6.9 eV.", "The mean index rises by 0.2318 from 656 to 486 nm, for an Abbe number of 8.2, which doesn't count, since the crystal absorbs at or near those wavelengths.", "Sunlight (AM1.5G) offers 7.4 mA/cm² above the band gap of 2.41 eV, of which a film 500 nm thick on a mirror, with no reflection at its front, absorbs 3.7. With only the radiative loss of a perfect absorber with that gap, a film's efficiency would be 7.2%."]}, "run_times": {"this_property": ["HSE06 single point with band energies (14 atoms, 48 k-points, bands at 4 k-points): 27 s on 16 vCPUs (AMD EPYC).", "r²SCAN single point with independent-particle optics, 2 runs (14 atoms, 90 k-points): 23 s (1 k-point for the optics, 65 empty bands) and 8.9 min (88 empty bands) on 4 vCPUs (AMD EPYC).", "Together these used 44 vCPU-minutes."]}}